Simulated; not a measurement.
{"formula": "NpTeI", "space_group": "Pmmn", "property": "magnetic ground state among collinear orders", "method": {"name": "r²SCAN+rVV10", "program": "dft", "known_error": "On compounds of Ce, Yb and the actinides in our tests, it told rightly whether a magnet has a net moment or is an antiferromagnet in 29 of 41, and gave moments to 30 of 43 that have no magnetic order."}, "notes": ["The moments are spins alone, and a site's is that within a sphere whose radius is about 0.4 of its atom's shortest bond.", "The values with spin–orbit coupling rest on a further run, with no atom moved and the spins started along c. All the others leave it out. A small change in an actinide's spin doesn't show that the coupling matters little.", "A partly filled 5f shell has several states in r²SCAN, and a calculation can end in one that is up to 0.1 eV per atom above the lowest, with another gap and another ranking of the magnetic orders.", "The moments on neptunium are the spins alone, without the orbital moment, which opposes the spin and is usually as large or larger. The real moments on neptunium, and their order, may be quite different, or they may vanish.", "r²SCAN puts the filled 5f levels of neptunium too high and the empty ones too low, so the real gap may be much wider than r²SCAN's.", "The ground state's two gaps alone don't show whether spin–orbit coupling has inverted the bands.", "With spin–orbit coupling a gap in r²SCAN+rVV10 is usually too narrow, unless the bands are inverted, so it needn't be nearer the real one than the gap without."], "caution": "Some of these results are doubtful; see the notes after them.", "values": {"magnetic_order": "ferrimagnetic", "kind_of_order_is_decided_in_this_method": false, "net_moment_μB_per_formula_unit": 0.0, "site_moments_μB": {"Np": [3.83, -3.83], "Te": [0.03, -0.03]}, "with_spin_orbit": {"sizes_of_spin_moments_μB": {"Np": 3.68}}, "without_it_on_the_same_k_points": {"sizes_of_spin_moments_μB": {"Np": 3.83}}, "list_of_orders_from_another_structure_or_filling": [{"order": "the ground state's order (spins opposed in all of the Np–Np pairs at 4.50 Å, half at 4.56 Å, none at 6.23 Å and half at 7.33 Å)", "energy_meV_per_magnetic_atom": -223}, {"order": "spins opposed in none of the Np–Np pairs at 4.50 Å, all at 4.56 Å, none at 6.23 Å and none at 7.33 Å", "energy_meV_per_magnetic_atom": -221}, {"order": "spins opposed in none of the Np–Np pairs at 4.50 Å, all at 4.56 Å, none at 6.23 Å and all at 7.33 Å", "energy_meV_per_magnetic_atom": -221}, {"order": "spins opposed in all of the Np–Np pairs at 4.50 Å, half at 4.56 Å, all at 6.23 Å and half at 7.33 Å", "energy_meV_per_magnetic_atom": -219}, {"order": "parallel spins", "energy_meV_per_magnetic_atom": 0}]}, "structure": {"origin_choice": 2, "cell": {"a": 4.507, "b": 6.244, "c": 8.699}, "sites": [["Np", "2a", 0.25, 0.25, 0.1431], ["Te", "2b", 0.25, 0.75, 0.1125], ["I", "2b", 0.25, 0.75, 0.6085]], "relaxed_in": "r²SCAN+rVV10", "starting_structure": "a calculated one from the Alexandria database"}, "ground_state": {"method": "r²SCAN+rVV10", "program": "dft", "energy_above_hull_meV_per_atom": 31}, "notes_on_the_results": {"notes": ["By their coarse meshes of k-points, the list's energies can be several meV off.", "The runs in the list of orders had another structure, spin state or filling of the orbitals than the ground state, so their energies don't measure the coupling of its spins.", "Its opposed Np moments are equal, as in an antiferromagnet, and it counts as ferrimagnetic only because the cell that was calculated lacks the symmetry that relates their sites in the structure that is given. Spins are opposed in all of the Np–Np pairs at 4.51 Å and in half at 4.58 Å. The pairs that Te bridges at over 140° are Np–Te–Np at 6.24 Å (170°), all parallel.", "This is the lowest state found from 12 collinear starts. The list's distances and energies, per Np, are from rougher runs with fewer k-points, on the structure relaxed from parallel spins. With the two compared states relaxed and with the full k-points, this state lies 211 meV per Np below parallel spins. The list leaves out further states, from +0.3 up.", "In its magnetic order, a distortion shifts atoms by up to 0.02 Å, which is averaged out in the structure that is given.", "Its orders lie further apart than couplings of spins could put them, mostly by their fillings of the 5f orbitals, so the order is in doubt."]}}